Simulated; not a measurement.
{"formula": "Sr4Ca4Co7FeO24", "space_group": "Cm", "property": "orbital make-up of the electronic states", "method": {"name": "r²SCAN+U (U = 2.3 eV on Co and 2.5 eV on Fe), with Löwdin's projections of the states", "program": "our DFT code", "known_error": "In our tests on eleven compounds of Cr to Ni, VASP's U, which acts on other orbitals than our DFT code's, gave the d states 1 to 9 points more of the valence edge, in one made the lowest empty state another band's, and moved the d states' centre up by up to 0.4 eV and the anion's p down by up to 0.6 in the five where those were compared, while another choice of orbitals often changes a share by 10 to 60% of itself."}, "notes": ["Our DFT code projects the states on free atoms' orbitals, made orthogonal by Löwdin's method, and our own script averages over energy, so counts and shares are approximate.", "A shell's centre is the mean energy of the middle 80% of its filled states, over all its element's atoms, and its marks are the means around their 10% and 90% points. Its count includes its share of the bonds, so a formally empty shell has one too.", "What a shell has below the lowest energy that is counted, as in the 2s bands of N, O and F, is left out, so its count can be short.", "Energies are from the Fermi level, and states are counted down to −12 eV. A shell may have gaps between its marks, so its centre is a mean and needn't be a level. Weight in a distant band can pull a mark far out, and the centre too.", "The U lowers the filled states of the shell that it acts on and raises the empty ones, so these figures depend on its size.", "Densities of states are of both spins, and are converged to about 5%, except beside narrow peaks and in dips. Those at the Fermi level are averaged over about 0.1 eV, so beside a steep edge they take in its tail.", "The rest of the states lies in shells that aren't named, such as most elements' outer s, or in no orbital, as between the atoms. Most metals' empty p shells aren't projected on, so their neighbours' counts and shares take in part of that weight.", "The empty d shells of Sr and Ca are projected on for the shares, and not for the counts.", "The d shells of Sr and Ca are wide enough to take in part of the neighbours' states, so their weight at the Fermi level can be too high.", "The remaining notes are on the crystal's structure and ground state.", "r²SCAN+U can choose the wrong magnetic order, or give one to a crystal that really has none."], "caution": "The crystal's structure or ground state is in some doubt; see the notes after the results.", "structure": {"cell": {"a": 10.892, "b": 10.791, "c": 7.503, "beta": 89.26}, "sites": [["Sr", "2a", 0, 0, 0], ["Sr", "2a", 0.5003, 0, 0.5007], ["Sr", "4b", 0.2493, 0.2475, 0.5009], ["Ca", "2a", 0.0083, 0, 0.5006], ["Ca", "2a", 0.4946, 0, 0.0008], ["Ca", "4b", 0.2534, 0.2451, 0.0055], ["Co", "2a", 0.25, 0, 0.2489], ["Co", "2a", 0.2487, 0, 0.7531], ["Co", "2a", 0.75, 0, 0.7522], ["Co", "4b", 0.5008, 0.2502, 0.2496], ["Co", "4b", 0.4996, 0.2497, 0.7543], ["Fe", "2a", 0.7498, 0, 0.2481], ["O", "2a", 0.2752, 0, 0.5159], ["O", "2a", 0.2243, 0, 0.9891], ["O", "2a", 0.7254, 0, 0.9888], ["O", "2a", 0.7759, 0, 0.5134], ["O", "4b", 0.1166, 0.3677, 0.7335], ["O", "4b", 0.1299, 0.379, 0.2718], ["O", "4b", 0.1189, 0.1206, 0.7191], ["O", "4b", 0.1263, 0.1186, 0.2792], ["O", "4b", 0.375, 0.124, 0.7926], ["O", "4b", 0.372, 0.1216, 0.217], ["O", "4b", 0.3676, 0.3753, 0.2217], ["O", "4b", 0.3781, 0.3633, 0.777], ["O", "4b", 0.5302, 0.2516, 0.0162], ["O", "4b", 0.4797, 0.2493, 0.4853]], "relaxed_in": "r²SCAN+U (U = 2.3 eV on Co and 2.5 eV on Fe)", "starting_structure": "a calculated one from the Materials Project"}, "values": {"filled_shells": {"Co 3d": {"electrons_per_atom": 6.8, "centre_eV": -5.1, "lower_mark_eV": -7.2, "upper_mark_eV": -1.7}, "Fe 3d": {"electrons_per_atom": 5.6, "centre_eV": -5.81, "lower_mark_eV": -7.2, "upper_mark_eV": -2.2}, "O 2p": {"electrons_per_atom": 5.1, "centre_eV": -2.66, "lower_mark_eV": -5.7, "upper_mark_eV": -0.8}}, "states_at_the_fermi_level_per_eV_per_atom": 0.097, "mean_states_per_eV_per_atom_in_ranges_from_the_fermi_level": {"−1.5 to 0 eV": 0.73, "−0.3 to 0 eV": 0.13, "0 to 0.3 eV": 0.11, "0 to 1.5 eV": 0.34}, "shares_at_the_fermi_level_percent": {"O 2p": 73, "Co 3d": 19, "Fe 3d": 2, "the rest": 5}, "states_at_the_fermi_level_per_eV_per_atom_of_its_element": {"Sr 4d": 0.003, "Ca 3d": 0.004, "Co 3d": 0.1, "Fe 3d": 0.09, "O 2p": 0.12}}, "ground_state": {"method": "r²SCAN+U", "program": "our DFT code", "energy_above_hull_meV_per_atom": 98, "magnetic_order": "ferromagnetic", "kind_of_order_is_decided_in_this_method": false}, "notes_on_the_results": {"notes": ["Within 1.5 eV of the Fermi level the density of states, per eV and atom and averaged over about 0.1 eV, is highest (1.11) at −1.10 eV. Within 1.5 eV of the Fermi level it is lowest (0.090) at +0.05 eV.", "The remaining notes are on the crystal's structure and ground state.", "The magnetic order is undecided, since the lowest states are too close to rank with confidence.", "The electrons with a U may settle in several states, and this is the lowest that a search found in this cell.", "The crystal comes out as a metal with its U, which suits insulators: a U favours moments, and an order of charges or orbitals that would open a gap can be missed."]}, "run_times": {"this_property": ["Our DFT code, r²SCAN+U single point with density of states, 2 runs (40 atoms, 5×5×5 k-mesh, 9×9×9 k-mesh for the density of states, spin-polarised): 14 to 47 min each on 16 vCPUs.", "Of these, the runs added for the analysis of the shells (methods run: r²SCAN+U) used 13 vCPU-hours.", "Of these, the runs added for the analysis of the Fermi level (methods run: r²SCAN+U) used 3.6 vCPU-hours.", "A calculation may also rest on runs that weren't added for it."]}}